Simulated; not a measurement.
{"material": "amorphous SiO₂/largely crystalline HfO₂ with an oxide layer of 75% Zr and 25% P", "family": "dipole layers between amorphous silica and largely crystalline hafnia", "design": {"dopant": "P", "codopant": "Zr", "share": 75}, "added_cations_1e14_per_cm2": {"P": 1.81, "Zr": 5.44}, "method": "Learned potentials made this structure. NEP89 quenched the two films, and PET-MAD relaxed them, and then, with every mass set to 25 u, melted the middle of the stack at 5000 K, held it at 3200 K for 4.5 ps, cooled it to 1400 K in 9 ps and then to 100 K, and relaxed it. r²SCAN at 500 eV (PAW, Γ point, dipole correction) then relaxed it for up to 12 steps, towards 0.12 eV/Å. Atoms tagged 0 stayed where the potentials put them, and those tagged 2 moved as one body. The undoped stacks' and crystalline oxides' values were calculated beforehand in the DFT code, with the same PAW files. A threshold shift is the vacuum step of a blank, which is the same stack with a layer of HfO₂, less this stack's. In trials with P alone, no chain of bonds joined the silica to the hafnia in 3 of 16 cells. The shift of such a cell is that of two separate faces with the oxide between them, and not of a bonded gate stack.", "check_against_measurements": "This method missed its check: for six elements, differences between mean shifts were 0.32 V off, where 0.25 was allowed and predicting no change gives 0.44. That supports a large change's direction, and not its size. The other quantities are unchecked. No measured shift was compared for P. No measured shift was compared for Zr.", "limits": "There is no silicon channel, gate metal or fixed charge, and the layer was put at the interface by hand. The potentials have no explicit long-range electrostatics. PET-MAD's energies favour large dipoles more than r²SCAN's do, so it probably exaggerates differences between layers. The slab's free faces can set its gap. The melt's height is fixed by an assumed volume for each oxide, which the added thickness mostly repeats.", "note": "This is one small glass. Its step scatters from glass to glass by 0.6 to 1.2 V, depending on the layer, so only the mean of many is a prediction. A state's shares are as the DFT code divides it among the atoms, and another division would give other shares.", "zero_of_the_shifts": "The blank only adds HfO₂ to HfO₂, which should shift nothing, yet its vacuum step lies 0.26 ± 0.05 V from that of the stack with no layer, for an unknown cause. So the zero of these shifts is unsure by about that much, and those from the blank were mostly more negative than the measured ones. This layer's mean shift is negative from the blank and positive from the stack with no layer, so the calculation doesn't show which way it moves a threshold.", "threshold_shift_of_all_cells_V": {"mean": -0.114, "standard_error": 0.075, "cells": 125, "mean_from_the_stack_with_no_layer": 0.138}, "r2SCAN": {"vacuum_step_hafnia_less_silica_eV": 0.653, "slab_gap_eV": 3.215, "highest_filled_state_shares": {"O": 0.95, "Si": 0.0, "Hf": 0.04, "Zr": 0.0, "P": 0.0}, "lowest_empty_state_shares": {"O": 0.61, "Si": 0.38, "Hf": 0.0, "Zr": 0.01, "P": 0.0}, "threshold_shift_V": -2.298, "largest_force_left_eV_per_angstrom": 0.048, "dopants": {"P": {"effective_coordination_number": 3.97, "oxygen_bond_angstrom": 1.534, "share_of_its_oxygens_on_Si": 0.25, "share_of_its_oxygens_on_Hf": 0.5}, "Zr": {"effective_coordination_number": 4.74, "oxygen_bond_angstrom": 2.046, "share_of_its_oxygens_on_Si": 0.24, "share_of_its_oxygens_on_Hf": 0.6}}, "Si_O_Si_bridges": 43, "oxygens_on_one_Si": 9, "O_O_bonds": 0}, "structure_from_the_learned_potentials": {"cell_angstrom": [10.5, 10.5, 30.0], "elements": "O O O O O O Si Si Si O O O Si O Si Si Si Si O O O O O Si O O O Si O O Si O O O Si O O O Si O O Si O O O O O Si Si O Si O O O O O Si O O Si O Si O Si Si Si O O Si O O O O Hf Hf O Hf Hf O O Hf O O O Hf O O O O O O O Hf O Hf O O O O O Hf Hf O O O Hf Hf Hf O Hf O Hf O O O Hf O Hf O O O O O Hf O O O O O Hf O O Hf O Hf O O O Hf O O Hf Hf O O O O Zr O Zr Zr O O P O O O O Zr Zr O O O P Zr O O O O", "tags": "1100110000001101000110000111010110110110110000010000101110000101010101111222211212222121212221212122212221121111211212122121111222121111111122121111111111111111111111111", "positions_angstrom": [[8.77, 5.253, 15.057], [2.371, 5.736, 10.632], [2.245, 6.961, 6.214], [9.739, 0.756, 5.428], [0.907, 1.325, 11.336], [6.49, 10.254, 10.72], [4.377, 3.445, 6.996], [8.325, 4.834, 6.776], [2.793, 5.748, 7.143], [3.972, 4.904, 6.363], [1.731, 2.239, 9.066], [9.006, 8.667, 5.755], [7.759, 0.397, 11.526], [2.834, 9.713, 12.356], [6.05, 4.673, 9.004], [7.942, 4.069, 14.399], [5.438, 9.182, 6.832], [8.047, 7.608, 6.552], [8.058, 1.578, 7.198], [3.009, 2.88, 11.268], [3.628, 7.965, 10.568], [2.16, 9.079, 7.965], [0.265, 2.458, 7.004], [9.608, 6.411, 8.787], [4.755, 3.789, 8.556], [6.928, 4.037, 10.203], [7.566, 4.284, 12.827], [0.143, 10.427, 11.278], [3.973, 8.956, 6.157], [6.681, 3.635, 15.293], [6.451, 1.424, 7.076], [7.98, 10.392, 13.023], [5.293, 3.186, 12.276], [10.213, 9.863, 7.635], [0.828, 5.408, 11.111], [0.583, 3.833, 10.841], [1.187, 9.284, 5.557], [5.235, 5.867, 9.915], [3.733, 3.066, 12.718], [9.506, 5.06, 7.889], [9.992, 6.058, 10.356], [1.866, 5.239, 13.922], [5.422, 9.258, 8.475], [1.712, 4.614, 7.614], [3.032, 2.526, 6.882], [6.487, 8.022, 6.426], [5.645, 2.652, 6.364], [3.696, 6.443, 9.985], [9.346, 2.083, 6.338], [3.34, 6.514, 8.455], [2.411, 8.58, 6.429], [6.914, 4.845, 7.623], [9.148, 0.0, 10.675], [8.411, 7.38, 8.161], [1.12, 9.498, 10.169], [2.452, 1.207, 17.516], [1.585, 2.596, 10.625], [0.404, 7.352, 8.558], [8.251, 6.157, 5.839], [1.647, 2.975, 7.637], [6.047, 0.08, 6.272], [3.051, 9.423, 10.832], [5.942, 1.275, 8.609], [6.797, 3.396, 11.711], [10.173, 9.781, 6.014], [5.458, 10.499, 9.502], [8.738, 3.546, 5.854], [3.914, 0.062, 10.083], [0.667, 8.96, 8.579], [7.568, 1.99, 11.531], [0.245, 9.822, 12.734], [3.353, 1.8, 13.645], [6.071, 1.747, 20.374], [2.041, 4.418, 23.04], [9.038, 4.411, 23.046], [0.289, 0.276, 22.748], [0.294, 7.001, 24.141], [8.319, 7.476, 20.651], [5.585, 9.606, 20.981], [7.292, 5.526, 22.761], [4.222, 10.401, 17.317], [7.292, 0.277, 22.755], [5.543, 5.857, 24.572], [0.273, 2.998, 22.557], [3.79, 1.748, 24.141], [0.834, 9.362, 15.17], [2.039, 0.608, 24.558], [3.571, 3.645, 16.257], [5.538, 3.046, 24.526], [1.869, 4.436, 20.889], [2.049, 8.301, 24.504], [3.808, 8.25, 22.553], [0.285, 1.749, 24.14], [9.003, 7.931, 14.18], [3.799, 7.003, 24.141], [3.84, 0.243, 19.433], [9.045, 8.298, 24.518], [0.619, 1.45, 14.462], [2.045, 5.861, 24.564], [2.032, 3.048, 24.507], [5.544, 9.663, 23.037], [0.111, 2.656, 20.508], [9.041, 0.603, 24.566], [3.793, 0.277, 22.746], [5.549, 8.299, 24.516], [9.002, 2.137, 17.932], [6.143, 7.034, 18.475], [5.544, 4.412, 23.049], [8.275, 1.131, 16.125], [3.858, 8.552, 20.262], [1.933, 1.719, 20.544], [7.301, 3.699, 20.268], [5.535, 0.603, 24.564], [0.162, 3.746, 18.831], [7.332, 8.517, 19.32], [7.288, 1.749, 24.148], [2.102, 9.474, 20.876], [9.04, 9.662, 23.039], [2.523, 6.872, 20.087], [9.047, 5.856, 24.57], [3.798, 2.998, 22.56], [10.026, 7.081, 19.885], [3.796, 5.525, 22.756], [3.85, 5.271, 19.775], [2.193, 9.032, 17.926], [3.686, 3.206, 19.042], [8.861, 9.597, 20.987], [9.031, 3.046, 24.524], [7.286, 2.996, 22.563], [2.042, 9.667, 23.033], [9.173, 2.9, 14.282], [0.29, 5.524, 22.755], [1.698, 7.986, 16.263], [9.161, 4.286, 20.982], [0.898, 5.721, 19.629], [0.103, 7.11, 16.926], [7.401, 5.88, 19.776], [8.617, 1.991, 20.11], [4.079, 2.026, 20.56], [5.12, 5.247, 18.146], [0.288, 8.248, 22.555], [7.296, 7.003, 24.148], [7.259, 0.03, 20.257], [7.298, 8.247, 22.558], [8.63, 9.268, 16.372], [5.334, 4.166, 20.904], [10.483, 1.098, 18.884], [1.678, 0.07, 19.199], [3.193, 4.491, 13.338], [5.476, 3.506, 16.926], [2.195, 3.244, 17.53], [3.393, 9.8, 15.509], [6.222, 9.933, 16.459], [0.063, 2.782, 14.934], [5.227, 1.627, 17.287], [7.788, 0.355, 18.262], [0.874, 5.722, 12.697], [10.486, 2.806, 16.476], [2.299, 0.117, 14.087], [8.84, 7.013, 15.947], [0.999, 3.965, 14.61], [7.435, 3.385, 18.232], [2.263, 5.23, 18.21], [7.618, 10.367, 16.772], [9.401, 9.762, 14.312], [5.008, 6.861, 20.278], [4.736, 8.564, 18.305], [2.133, 6.439, 14.94], [7.113, 6.851, 16.791]]}, "structure_after_r2SCAN": {"cell_angstrom": [10.5, 10.5, 30.0], "elements": "O O O O O O Si Si Si O O O Si O Si Si Si Si O O O O O Si O O O Si O O Si O O O Si O O O Si O O Si O O O O O Si Si O Si O O O O O Si O O Si O Si O Si Si Si O O Si O O O O Hf Hf O Hf Hf O O Hf O O O Hf O O O O O O O Hf O Hf O O O O O Hf Hf O O O Hf Hf Hf O Hf O Hf O O O Hf O Hf O O O O O Hf O O O O O Hf O O Hf O Hf O O O Hf O O Hf Hf O O O O Zr O Zr Zr O O P O O O O Zr Zr O O O P Zr O O O O", "tags": "1100110000001101000110000111010110110110110000010000101110000101010101111222211212222121212221212122212221121111211212122121111222121111111122121111111111111111111111111", "positions_angstrom": [[8.806, 5.103, 14.919], [2.376, 5.694, 10.597], [2.245, 6.961, 6.214], [9.739, 0.756, 5.428], [0.751, 1.296, 11.274], [6.433, 10.21, 10.724], [4.377, 3.445, 6.996], [8.325, 4.834, 6.776], [2.793, 5.748, 7.143], [3.972, 4.904, 6.363], [1.731, 2.239, 9.066], [9.006, 8.667, 5.755], [7.737, 0.321, 11.5], [2.794, 9.681, 12.321], [6.05, 4.673, 9.004], [7.93, 3.946, 14.288], [5.438, 9.182, 6.832], [8.047, 7.608, 6.552], [8.058, 1.578, 7.198], [2.951, 2.721, 11.282], [3.63, 7.949, 10.552], [2.16, 9.079, 7.965], [0.265, 2.458, 7.004], [9.608, 6.411, 8.787], [4.755, 3.789, 8.556], [6.921, 3.986, 10.161], [7.522, 4.222, 12.737], [0.075, 10.355, 11.265], [3.973, 8.956, 6.157], [6.682, 3.471, 15.169], [6.451, 1.424, 7.076], [7.959, 10.328, 12.99], [5.272, 3.045, 12.181], [10.213, 9.863, 7.635], [0.83, 5.386, 11.095], [0.571, 3.818, 10.82], [1.187, 9.284, 5.557], [5.245, 5.866, 9.902], [3.729, 2.928, 12.697], [9.506, 5.06, 7.889], [9.994, 6.049, 10.344], [1.882, 5.119, 13.865], [5.422, 9.258, 8.475], [1.712, 4.614, 7.614], [3.032, 2.526, 6.882], [6.487, 8.022, 6.426], [5.645, 2.652, 6.364], [3.698, 6.426, 9.985], [9.346, 2.083, 6.338], [3.34, 6.514, 8.455], [2.411, 8.58, 6.429], [6.914, 4.845, 7.623], [9.092, -0.125, 10.622], [8.411, 7.38, 8.161], [1.092, 9.475, 10.15], [2.395, 0.966, 17.266], [1.522, 2.54, 10.629], [0.404, 7.352, 8.558], [8.251, 6.157, 5.839], [1.647, 2.975, 7.637], [6.047, 0.08, 6.272], [3.042, 9.402, 10.813], [5.942, 1.275, 8.609], [6.778, 3.3, 11.648], [10.173, 9.781, 6.014], [5.434, 10.499, 9.501], [8.738, 3.546, 5.854], [3.88, 0.049, 10.048], [0.667, 8.96, 8.579], [7.575, 1.917, 11.442], [0.203, 9.721, 12.696], [3.386, 1.67, 13.644], [6.008, 1.534, 20.183], [1.968, 4.189, 22.843], [8.965, 4.182, 22.849], [0.216, 0.047, 22.551], [0.221, 6.772, 23.944], [8.249, 7.256, 20.468], [5.498, 9.389, 20.78], [7.219, 5.298, 22.564], [4.22, 10.188, 17.164], [7.219, 0.049, 22.558], [5.47, 5.628, 24.375], [0.2, 2.769, 22.36], [3.717, 1.519, 23.944], [0.792, 9.284, 15.138], [1.966, 0.379, 24.361], [3.522, 3.446, 16.095], [5.465, 2.817, 24.328], [1.786, 4.187, 20.691], [1.976, 8.072, 24.307], [3.735, 8.021, 22.355], [0.212, 1.52, 23.943], [8.951, 7.855, 14.104], [3.726, 6.774, 23.943], [3.784, 0.049, 19.223], [8.972, 8.069, 24.321], [0.606, 1.352, 14.301], [1.972, 5.632, 24.367], [1.959, 2.819, 24.31], [5.471, 9.434, 22.839], [0.053, 2.439, 20.333], [8.968, 0.374, 24.369], [3.72, 0.049, 22.549], [5.476, 8.07, 24.319], [8.962, 1.963, 17.773], [6.083, 6.802, 18.294], [5.471, 4.183, 22.852], [8.318, 0.832, 15.923], [3.766, 8.328, 20.051], [1.874, 1.506, 20.319], [7.233, 3.484, 20.101], [5.462, 0.374, 24.366], [0.062, 3.507, 18.64], [7.265, 8.296, 19.134], [7.215, 1.52, 23.951], [2.041, 9.284, 20.68], [8.967, 9.433, 22.842], [2.42, 6.641, 19.916], [8.974, 5.627, 24.373], [3.725, 2.77, 22.362], [9.929, 6.86, 19.656], [3.723, 5.296, 22.559], [3.764, 5.051, 19.607], [2.208, 8.778, 17.842], [3.647, 2.974, 18.848], [8.789, 9.377, 20.791], [8.958, 2.817, 24.326], [7.213, 2.767, 22.366], [1.969, 9.438, 22.835], [9.14, 2.763, 14.111], [0.217, 5.295, 22.558], [1.686, 7.839, 16.157], [9.108, 4.083, 20.783], [0.805, 5.5, 19.458], [0.093, 6.929, 16.764], [7.316, 5.662, 19.6], [8.566, 1.788, 19.924], [4.028, 1.807, 20.387], [5.023, 5.043, 17.958], [0.215, 8.02, 22.358], [7.223, 6.774, 23.95], [7.177, -0.199, 20.088], [7.225, 8.018, 22.36], [8.609, 9.022, 16.374], [5.255, 3.943, 20.706], [10.412, 0.868, 18.662], [1.618, -0.122, 19.008], [3.2, 4.37, 13.27], [5.43, 3.319, 16.779], [2.154, 3.021, 17.366], [3.362, 9.52, 15.389], [6.21, 9.718, 16.251], [0.022, 2.666, 14.776], [5.194, 1.424, 17.067], [7.673, 0.208, 18.092], [0.902, 5.697, 12.671], [10.428, 2.664, 16.307], [2.275, 0.008, 14.093], [8.806, 6.856, 15.832], [0.96, 3.848, 14.461], [7.359, 3.172, 18.066], [2.183, 4.985, 18.052], [7.586, 10.14, 16.644], [9.363, 9.68, 14.311], [4.913, 6.646, 20.068], [4.725, 8.363, 18.104], [2.193, 6.291, 14.892], [7.064, 6.579, 16.611]]}, "run_times": ["melt and quench of 2 cells with the learned potential PET-MAD, 64 runs (169 atoms): 2,249 to 5,240 s each on 4 vCPUs (AMD EPYC, Intel Xeon).", "r²SCAN relaxation, 126 runs (169 atoms): 118 to 813 s each on 16 vCPUs (AMD EPYC, Intel Xeon).", "HSE06 single point, 3 runs (169 atoms): 500 to 731 s each on 16 vCPUs (AMD EPYC)."]}